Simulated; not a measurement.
{"formula": "C4H14CaN2O7", "space_group": "P-1", "property": "band gap under pressure", "method": {"name": "r²SCAN+rVV10, from cells of slightly less and more volume with the shape and atoms relaxed, at 0 K", "program": "dft", "known_error": "In our tests of r²SCAN on nine mostly stiff crystals without moments, the gap's dE/d ln V was on average 1.0 eV from the measured one and its dE/dP 7 meV per GPa, though a soft crystal's error per GPa can be many times that."}, "notes": ["Its molecules, chains or layers are only weakly bound to one another, so the modulus, and any slope per GPa, is rough.", "The remaining notes are on the crystal's structure and ground state.", "The gap in r²SCAN+rVV10 is typically 20 to 30% too narrow, by our tests."], "caution": "The crystal's structure or ground state is in some doubt; see the notes after the results.", "structure": {"cell": {"a": 5.936, "b": 9.491, "c": 9.144, "alpha": 82.14, "beta": 88.54, "gamma": 76.95}, "sites": [["Ca", "2i", 0.2181, 0.1137, 0.3866], ["C", "2i", 0.1108, 0.8863, 0.8977], ["C", "2i", 0.0331, 0.2186, 0.0327], ["C", "2i", 0.1628, 0.4727, 0.2847], ["C", "2i", 0.4211, 0.4066, 0.3055], ["O", "2i", 0.0628, 0.9438, 0.7657], ["O", "2i", 0.1526, 0.8622, 0.4708], ["O", "2i", 0.2705, 0.9088, 0.9717], ["O", "2i", 0.4006, 0.7708, 0.2349], ["O", "2i", 0.3936, 0.056, 0.6354], ["O", "2i", 0.4412, 0.5176, 0.7484], ["O", "2i", 0.4782, 0.2792, 0.3747], ["N", "2i", -0.0237, 0.619, 0.6334], ["N", "2i", 0.2566, 0.1893, 0.1072], ["H", "2i", -0.0656, 0.3282, 0.048], ["H", "2i", 0.1296, 0.5854, 0.3099], ["H", "2i", -0.0268, 0.6097, 0.5242], ["H", "2i", 0.2033, 0.824, 0.3778], ["H", "2i", 0.1455, 0.5869, 0.668], ["H", "2i", 0.124, 0.4823, 0.1669], ["H", "2i", 0.0449, 0.2127, 0.9138], ["H", "2i", 0.2758, 0.8063, 0.5413], ["H", "2i", 0.2753, 0.0154, 0.6968], ["H", "2i", 0.3451, 0.8172, 0.134], ["H", "2i", 0.3406, 0.2698, 0.0731], ["H", "2i", 0.4379, 0.1302, 0.6879], ["H", "2i", 0.3595, 0.0992, 0.0721], ["H", "2i", 0.4601, 0.665, 0.2324]], "relaxed_in": "r²SCAN+rVV10", "starting_structure": "a measured one from the Crystallography Open Database"}, "values": {"gap_slope_with_pressure_meV_per_GPa": 142, "gap_slope_with_log_volume_eV": -2.18, "least_direct_gap_slope_with_log_volume_eV": -1.41, "hydrostatic_bulk_modulus_GPa": 15.3}, "ground_state": {"method": "r²SCAN+rVV10", "program": "dft", "energy_above_hull_meV_per_atom": 76, "band_gap_eV": 4.99, "magnetic_order": "none"}, "notes_on_the_results": {"notes": ["With 2% less and more volume (steps of 0.02 in ln V), and the shape and atoms relaxed, the pressure changes by +0.32 and −0.29 GPa, which is a bulk modulus of 15.3 GPa. Each 1% of volume changes a by 0.21%, b by 0.34% and c by 0.38%, and the angles too.", "The r²SCAN+rVV10 gap changes by +42 meV when squeezed and by −45 meV when stretched, so dE/d ln V is −2.18 eV and dE/dP is 142.4 meV per GPa.", "The least direct gap changes by +25 meV when squeezed and by −31 meV when stretched, so its dE/d ln V is −1.41 eV and its dE/dP is 91.9 meV per GPa.", "The remaining notes are on the crystal's structure and ground state.", "The crystal's relaxation moved far from the starting structure."]}, "run_times": {"this_property": ["r²SCAN+rVV10 relaxation in a fixed cell, 11 runs (56 atoms, 84 k-points): from 25 s (1 step) to 83 s (8 steps) on 16 vCPUs (AMD EPYC), summing to 10 min.", "r²SCAN+rVV10 single point with band energies, 3 runs (56 atoms): from 9 s (20 k-points, bands at 37 k-points) to 27 s (24 k-points, bands at 80 k-points) on 16 vCPUs, summing to 60 s.", "Together these used 2.9 vCPU-hours."]}}